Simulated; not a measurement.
{"formula": "SiS2", "space_group": "Ibam", "property": "point defect", "of": {"defect": "F on S's site"}, "method": {"name": "r²SCAN+rVV10 supercell at one k-point, searched from several starting structures in PBEsol, corrected for its size, and set against HSE06's band edges", "program": "VASP 6.6.1, with our DFT code for the band edges and the permittivity, and pydefect 0.10.1 for the correction", "known_error": "Twenty donors' levels were 0.15 eV from measured ones on average, but the seven deeper than 0.1 eV were 0.4 off and the worst 1.4; formation energies were 0.5 eV off for Schottky and Frenkel pairs, nearly all in halides, and a like calculation of neutral oxygen vacancies was 0.8 eV off."}, "notes": ["Charges from +1 to −1 were calculated, in a supercell of 48 atoms whose images lie 11.0 Å apart. There, at one mean-value k-point, away from Γ, VASP relaxed nine defect structures with PBEsol, and then, with r²SCAN+rVV10, the best at each charge that the defect held. A relaxation stops, often at its first step in the second functional, once it is predicted to gain under 4 meV more in the first or 8 meV in the second, and that gain is counted. One that runs out of steps may have up to 50 meV left. The size correction (after Kumagai and Oba) uses a static permittivity of 3.7 to 7.7 by axis.", "Only the nearest neighbours are listed, so longer bonds may be left out.", "The remaining notes are on the crystal's structure and ground state.", "The crystal lies 7 meV per atom above another structure of this formula, one from the Materials Project in space group P2_1/c, whose strongest bonds, judged by their lengths, form layers.", "A real form can lie above another if it is made at high pressure or temperature. DFT can also misrank two forms, as r²SCAN puts rutile above anatase, and hcp Co above bcc.", "The gap in r²SCAN+rVV10 is typically 20 to 30% too narrow, by our tests."], "caution": "Some of these results are doubtful; see the notes after them.", "structure": {"cell": {"a": 5.537, "b": 9.543, "c": 5.524}, "sites": [["Si", "4a", 0, 0, 0.25], ["S", "8j", 0.211, 0.1184, 0]], "relaxed_in": "r²SCAN+rVV10", "starting_structure": "a measured one from the Crystallography Open Database"}, "values": {"stable_charges": null, "transition_levels": null, "formation_energy_with_fermi_level_at_valence_band_top_eV": null, "formation_energy_with_fermi_level_in_mid_gap_eV": null}, "ground_state": {"method": "r²SCAN+rVV10", "program": "our DFT code", "energy_above_hull_meV_per_atom": 7, "magnetic_order": "none"}, "notes_on_the_results": {"notes": ["The band edges are HSE06's, by our DFT code, 3.8 eV apart. Aligned by the mean electrostatic potential, HSE06's valence-band top lies 0.45 eV below r²SCAN+rVV10's, and its conduction-band bottom 0.29 eV above r²SCAN+rVV10's, whose gap is 3.10 eV with the supercell's settings. Unless it is said below, a deep level stays put while those edges move, so its depth changes by that edge's shift.", "The defect's levels aren't settled, since at a charge of +1 the whole cell rearranged. Started from the same rearrangement, the perfect supercell gains nothing that matters in PBEsol, so the rearrangement is the defect's own, and reaches too far for this cell.", "The study goes on without counting those runs of the defect, so none of the numbers below is settled. As the Fermi level rises through the gap, the defect's charge goes from +1 to 0, then −1. (+1/0) lies 1.53 eV above the valence-band top and 2.31 eV below the conduction-band bottom. (0/−1) lies 2.66 eV above the valence-band top and 1.18 eV below the conduction-band bottom.", "At a charge of +1, it has 2 Si at 1.85 Å, where S had 2 Si at 2.13 Å, and lies 0.7 Å off the site. At a charge of 0, with one unpaired electron and 53% of the atoms' spin on one Si, it has 1 Si at 1.60 Å, where S had 2 Si at 2.13 Å, and lies 0.9 Å off the site. At a charge of −1, it has 1 Si at 1.62 Å, where S had 2 Si at 2.13 Å, and lies 1.2 Å off the site, and one Si atom has moved 1.0 Å off its site.", "Formation energy, not settled: 1.84 eV with the Fermi level in mid-gap (0.31 eV at the valence-band top and 0.66 eV at the conduction-band bottom), under the conditions of growth that favour the defect most, with chemical potentials, counted from the elements at 0 K, of −4.25 eV for F and −1.12 eV for S, in equilibrium with elemental Si and solid SiF₄ from the Materials Project.", "At a charge of +1 the defect can capture an electron from the conduction-band bottom, which frees 2.31 eV. Its luminescence isn't settled, since its levels aren't, so these numbers are only for information. The atoms then move, by 9.0 amu^½ Å in mass-weighted distance, and give 1.75 eV to phonons, so the emission peaks at 0.56 eV. Of that relaxation, 0.08 eV is the correction for the cell's size, mostly for the ions' polarisation beyond it. The motion and its forces are only those within the cell. By the forces that set off that motion, the phonons' mean energy is 9 meV, and so the Huang–Rhys factor is 187. That makes the band 0.30 eV wide at half its height in the cold, and 0.71 eV at 300 K. The two states' parabolas cross 0.04 eV up, which is the classical barrier to capture without light. Any error in HSE06's gap passes into these energies.", "At a charge of +1 at least one starting structure didn't settle, or rearranged the whole cell, and is left out.", "These further numbers aren't settled. Another state at a charge of +1 isn't counted, since the whole cell rearranged. If it is counted, then by r²SCAN+rVV10's own states, at +1, 0 and −1, (+1/0) lies 1.66 eV above the valence-band top."]}, "run_times": {"this_property": ["Our DFT code, r²SCAN single point, 2 runs (6 atoms): 6 s (72 k-points) and 8 s (245 k-points) on 4 vCPUs (AMD EPYC).", "Our DFT code, r²SCAN single point with band energies, 3 runs (6 atoms): from 6 s (72 k-points, bands at 18 k-points) to 11 s (72 k-points, bands at 97 k-points) on 4 vCPUs (AMD EPYC), summing to 24 s.", "Our DFT code, HSE06 single point with band energies (6 atoms, 32 k-points, bands at 2 k-points): 6 s on 16 vCPUs (AMD EPYC).", "Our DFT code, r²SCAN DFPT Γ-point phonons, permittivity and Born charges with their ground state (6 atoms, 72 k-points, further k-points of its own for the field's response): 10 s on 16 vCPUs (AMD EPYC).", "pydefect, finite-size charge corrections, 10 runs: 2 s each on 4 vCPUs, summing to 20 s.", "Its runs, timed or not, include those on the perfect crystal, and any on an element, but not those behind its hull of competing phases."]}}